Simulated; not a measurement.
{"formula": "YFeAl2", "space_group": "Cmcm", "property": "electric field gradients and quadrupole couplings", "method": {"name": "r²SCAN", "program": "dft", "known_error": "In our tests on 74 crystals, none a known magnet or with a U, 83 quadrupole couplings lay typically 10% from the measured ones, but small ones can be far off, and in four salts with nearly degenerate d orbitals Fe's Mössbauer splittings were mostly 1.6 to 3 times too large."}, "notes": ["The gradients are for atoms at rest. Vzz is the tensor's principal value of largest size. A coupling is the size of eQVzz/h, for the isotope's tabulated quadrupole moment Q (Stone, IAEA, INDC(NDS)-0833, 2021).", "The gradients are those of the magnetic state, whose order, uneven filling of the orbitals or slight distortion can give a site a gradient or an asymmetry that the structure's symmetry forbids. Where it makes a site's atoms differ, the largest is given. An NQR line leaves out the hyperfine field of that order, which would split it.", "The remaining notes are on the crystal's structure and ground state.", "r²SCAN puts the magnetic metals Cr, Fe and Co too low in energy beside many of their compounds, so one that has been made can seem unstable, most of all where that element is among its competing phases.", "r²SCAN can give a metal moments that are too large, or that the real one lacks, and can choose the wrong order."], "caution": "Some of these results are doubtful; see the notes after them.", "values": {"sites": {"Y": {"Vzz_1e21_V_per_m2": 5.22, "asymmetry": 0.94}, "Fe": {"Vzz_1e21_V_per_m2": -2.84, "asymmetry": 0.48}, "Al": {"Vzz_1e21_V_per_m2": 2.24, "asymmetry": 0.15, "Vzz_axis": "at 78° to its shortest bond (to Fe)", "isotope": "27Al", "quadrupole_coupling_size_MHz": 7.92, "highest_NQR_line_MHz": 2.37}}}, "structure": {"cell": {"a": 4.086, "b": 10.35, "c": 6.977}, "sites": [["Y", "4c", 0, 0.0673, 0.25], ["Fe", "4c", 0, 0.7885, 0.25], ["Al", "8f", 0, 0.3498, 0.0559]], "relaxed_in": "r²SCAN", "starting_structure": "a calculated one from the Alexandria database"}, "ground_state": {"method": "r²SCAN", "program": "dft", "energy_above_hull_meV_per_atom": 105, "magnetic_order": "ferromagnetic"}, "notes_on_the_results": {"notes": ["Among the atoms of Al, Vzz lies along 2 different directions.", "By Löwdin's projections, Al's p orbital along the axis of Vzz holds 0.75 electrons, and the two across it 0.86 each on average. These counts move charge from anions to cations, so they compare only between sites with like neighbours, and to about 0.03 electron. In our tests an imbalance of under 0.2 electron followed the gradient poorly.", "At Y and Fe, a coarser mesh of k-points may change the gradient by up to a quarter, or by 0.04 × 10²¹ V/m² where it is small.", "Where the asymmetry is near 1, Vzz's sign and axis say little."]}, "run_times": {"this_property": ["r²SCAN single point with electric field gradients, 2 runs (8 atoms, spin-polarised): 34 s (1,344 k-points) and 57 s (2,700 k-points) on 16 vCPUs (AMD EPYC).", "r²SCAN single point (8 atoms, 768 k-points, spin-polarised): 24 s on 16 vCPUs (AMD EPYC).", "Together these used 31 vCPU-minutes."]}}